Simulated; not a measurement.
{"formula": "TlH2SCl", "space_group": "Pmma", "property": "relaxed structure and formation energy", "method": {"name": "r²SCAN+rVV10", "program": "our DFT code", "known_error": "On layered crystals in our tests, it missed measured formation enthalpies by 0.08 eV per atom and volumes by 1.9% on average. Its competing phases and elements may have used any of our builds. Put on one zero, their energies agreed within 0.13 meV per atom in nine of ten, but about one magnetic run in fifty ended in another state."}, "notes": ["The values with spin–orbit coupling rest on a further run, with no atom moved. All the others leave it out. In our tests on six compounds, our DFT code and VASP differed by 0.01 eV per atom on average in the coupling's effect on the formation energy.", "The hull is built from a list of measured and predicted phases of these elements, in the same method. Most of those were relaxed by a learned potential and then loosely by DFT, which in a few left the potential's cell as it was.", "Without spin–orbit coupling, which lowers free atoms of Tl, Pb, Bi and Po, the cohesive energy is too high.", "The formation energy leaves out zero-point energy, which matters with so much hydrogen.", "The formation energy is relative to hcp Tl, H₂ molecules, orthorhombic S₈ and Cl₂ molecules.", "Our list of phases has no other structure of this formula, so none was compared.", "Without spin–orbit coupling, the gap in r²SCAN+rVV10 of a halide of Tl or Pb is typically about 10% too narrow.", "With spin–orbit coupling a gap in r²SCAN+rVV10 is usually too narrow, so it needn't be nearer the real one than the gap without."], "caution": "Some of these results are doubtful; see the notes after them.", "structure": {"cell": {"a": 8.838, "b": 4.514, "c": 5.739}, "sites": [["Tl", "2a", 0, 0, 0], ["H", "4k", 0.25, 0.2166, 0.393], ["S", "2e", 0.25, 0, 0.5568], ["Cl", "2f", 0.25, 0.5, 0.0429]], "relaxed_in": "r²SCAN+rVV10", "before_relaxation": {"source": "a calculated one, made by putting other elements into a structure from the Materials Project or the Crystallography Open Database and relaxing it with the learned potential PET-OMat", "space_group": "Pmma", "cell": {"a": 8.771, "b": 4.537, "c": 6.562}, "sites": [["Tl", "2a", 0, 0, 0], ["H", "4k", 0.25, 0.2149, 0.4475], ["S", "2e", 0.25, 0, 0.5926], ["Cl", "2f", 0.25, 0.5, 0.1259]]}}, "values": {"formation_energy_eV_per_atom": -0.54, "energy_above_hull_meV_per_atom": 51, "cohesive_energy_eV_per_atom": 2.82, "band_gap_eV": 3.18, "gap_is_direct": true, "least_direct_gap_eV": 3.18, "density_g_per_cm3": 3.97, "volume_Å3_per_atom": 22.89, "magnetic_order": "none", "formation_energy_with_spin_orbit_eV_per_atom": -0.504, "band_gap_with_spin_orbit_eV": 2.75, "least_direct_gap_with_spin_orbit_eV": 2.75, "dimensions_of_bonding": 2, "is_polar": false, "nearest_neighbours_Å": {"H–S": 1.36, "H–Cl": 2.38, "Tl–Cl": 3.17}, "neighbours": {"Tl": "4 Cl at 3.17 Å and 2 S at 3.37 Å [2 more S at 3.88 Å]", "H": "1 S at 1.36 Å, facing 1 Cl at 2.38 Å (S–H···Cl 166°)", "S": "2 H at 1.36 Å (92° apart) and 2 Tl at 3.37 Å (Tl–S–Tl 82°)", "Cl": "2 H at 2.38 Å (bonded to other atoms) and 4 Tl at 3.17 Å"}, "lowest_mixture_of_other_formulas": [{"formula": "H2S", "space_group": "Pbcm", "share_of_atoms": 0.6, "formation_energy_eV_per_atom": -0.175, "structure_is_from": "the Materials Project"}, {"formula": "TlCl", "space_group": "Pm-3m", "share_of_atoms": 0.4, "formation_energy_eV_per_atom": -1.214, "structure_is_from": "the Materials Project"}], "energy_above_that_mixture_meV_per_atom": 51}, "notes_on_the_results": {"notes": ["DFT reaches this structure both by itself and after a learned potential has taken the relaxation's first steps. No distortion of lower symmetry was looked for, except any that an order of spins or orbitals brings, so the crystal may be unstable against one.", "The crystal's relaxation moved far from the starting structure.", "Through its 2 S and 4 Cl, Tl shares faces with 2 Tl, edges with 2 Tl, and corners with 4 Tl (Tl–Cl–Tl 171°).", "The strongest bonds, judged by their lengths, form layers, and the shortest contact between those is H–Cl at 2.38 Å. Between atoms other than H it is S–Cl at 3.71 Å.", "No moments survive from a start with parallel spins.", "The band gap is direct, at Γ."]}, "run_times": {"relaxation_and_ground_state": ["Our DFT code, r²SCAN+rVV10 single point, 3 runs (10 atoms, 36 k-points): from 7 s to 16 s (spin-polarised) on 4 vCPUs (Intel Xeon), summing to 37 s.", "Our DFT code, r²SCAN+rVV10 relaxation, 3 runs (10 atoms): from 16 s (45 k-points, 7 steps) to 22 s (36 k-points, 8 steps) on 4 vCPUs (Intel Xeon), summing to 56 s.", "Our DFT code, r²SCAN+rVV10 relaxation (10 atoms, 180 k-points, 2 steps): 8 s on 16 vCPUs (Intel Xeon).", "Our DFT code, r²SCAN+rVV10 single point with band energies (10 atoms, 48 k-points, bands at 70 k-points): 8 s on 16 vCPUs (Intel Xeon).", "Our DFT code, r²SCAN+rVV10 single point with band energies (10 atoms, 48 k-points, bands at 4 k-points): 5 s on 4 vCPUs (Intel Xeon).", "Our DFT code, r²SCAN+rVV10+SOC single point with band energies, 2 runs (10 atoms, 36 k-points): 8 s (bands at 11 k-points) and 10 s (with a search for the band edges over many further k-points) on 16 vCPUs (Intel Xeon).", "Together these used 16 vCPU-minutes."]}}